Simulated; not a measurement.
{"formula": "Ca3La3YS8", "space_group": "R-3m", "property": "Bader charges", "method": {"name": "r²SCAN+rVV10, with Bader's analysis of the density", "program": "our DFT code", "known_error": "In our tests on over 100 crystals, our DFT code's and VASP's mean charges of an element differed by 0.01 e in the median, and by about 0.3 e at most, in perchlorates, where our DFT code's match a calculation with all the electrons."}, "notes": ["Sites are numbered by element in the order of the structure's list, and are given only where an element's atoms differ by 0.05 e or more.", "A Bader charge is not an oxidation state: in a salt it's usually smaller, and in an alloy it also counts how the atoms share the space.", "Our own script averages the atoms' charges, and gives any maximum of the density on a bond between two like atoms of a non-metal or metalloid to those atoms.", "Electrons between the atoms, as in an electride, count as an atom's unless the density has a maximum there."], "structure": {"cell": {"a": 8.159, "c": 19.767}, "sites": [["Ca", "9d", 0.5, 0, 0.5], ["La", "9e", 0.5, 0, 0], ["Y", "3a", 0, 0, 0], ["S", "6c", 0, 0, 0.246], ["S", "18h", 0.1581, 0.8419, 0.0816]], "relaxed_in": "r²SCAN+rVV10", "starting_structure": "a calculated one from the Alexandria database"}, "values": {"mean_charges_e": {"Ca": 1.48, "La": 1.75, "Y": 1.97, "S": -1.46}, "charges_of_unlike_sites_e": {"S1": -1.52, "S2": -1.44}, "mean_basin_volumes_Å3": {"Ca": 13.5, "La": 22.0, "Y": 14.4, "S": 32.2}}, "ground_state": {"method": "r²SCAN+rVV10", "program": "our DFT code", "energy_above_hull_meV_per_atom": 72, "magnetic_order": "none"}, "notes_on_the_results": {"notes": ["The remaining notes are on the crystal's structure and ground state.", "The ground state's Fermi level lies about 0.8 eV above a gap of about 2.1 eV, with 2 electrons between them for every 15 atoms."]}, "run_times": {"this_property": ["Our DFT code, r²SCAN+rVV10 single point with Bader charges (15 atoms, 6×6×6 k-mesh): 16 s on 16 vCPUs (AMD EPYC)."]}}